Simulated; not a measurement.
{"formula": "NdPt3", "space_group": "Pm-3m", "property": "relaxed structure and formation energy", "method": {"name": "r²SCAN", "program": "our DFT code", "known_error": "On compounds of trivalent lanthanides with 4f in the core in our tests, it missed measured volumes by 1.5% and five formation enthalpies by 0.1 eV per atom on average. Its competing phases and elements may have used one too. Put on one zero, their energies agreed within 0.13 meV per atom in nine of ten, but about one magnetic run in fifty ended in another state."}, "notes": ["A learned potential took the relaxation's first steps, and DFT finished it. No distortion of lower symmetry was looked for, except any that an order of spins or orbitals brings, so the crystal may be unstable against one.", "The values with spin–orbit coupling rest on a further run, with no atom moved. All the others leave it out. In our tests on six compounds, our DFT code and VASP differed by 0.01 eV per atom on average in the coupling's effect on the formation energy. The coupling's change in the states at the Fermi level is from a coarse mesh of k-points, which in our tests left it up to 0.06 per eV per atom off.", "The hull is built from a list of measured and predicted phases of these elements, in the same method. Most of those were relaxed by a learned potential and then loosely by DFT, which in a few left the potential's cell as it was.", "The states at the Fermi level are averaged over about 0.1 eV.", "The formation energy is relative to double hcp Nd and fcc Pt.", "A real form can lie above another if it is made at high pressure or temperature. DFT can also misrank two forms, as r²SCAN puts rutile above anatase, and hcp Co above bcc.", "Nd is calculated as trivalent, with its 4f electrons held in the core, so their moment and levels are left out. Its PAW file is pslibrary's, regenerated with an added f projector that was set by agreement with VASP.", "Holding 4f in the core leaves false steps in formation energy from one lanthanide to the next. The energy above the hull mostly cancels these steps. A frozen 4f shell overstates the lanthanides' contraction. In our r²SCAN tests against measured cells, insulators' volumes were typically 2% too large with Pr or Nd and 1 to 2% too small with Dy to Tm, against 0.5% too large with Y, La or Lu.", "Its values with spin–orbit coupling are our DFT code's without it, plus the changes that VASP finds in r²SCAN, since our DFT code can't add it with our PAW files that hold 4f electrons in the core."], "caution": "Some of these results are doubtful; see the notes after them.", "values": {"formation_energy_eV_per_atom": -0.908, "energy_above_hull_meV_per_atom": 77, "band_gap_eV": 0.0, "states_at_fermi_level_per_eV_per_atom": 0.66, "unenhanced_sommerfeld_coefficient_mJ_per_K2_per_mol_of_atoms": 1.55, "density_g_per_cm3": 16.65, "volume_Å3_per_atom": 18.19, "magnetic_order_without_4f_moments": "none", "formation_energy_with_spin_orbit_eV_per_atom": -0.874, "band_gap_with_spin_orbit_eV": 0.0, "states_at_fermi_level_with_spin_orbit_per_eV_per_atom": 0.69, "dimensions_of_bonding": 3, "is_polar": false, "nearest_neighbours_Å": {"Nd–Pt": 2.95}, "neighbours": {"Nd": "12 Pt at 2.95 Å [cuboctahedron]", "Pt": "4 Nd at 2.95 Å and 8 Pt at 2.95 Å [cuboctahedron]"}, "lowest_mixture_of_other_formulas": [{"formula": "Nd2Pt7", "space_group": "R-3m", "share_of_atoms": 0.75, "formation_energy_eV_per_atom": -0.924, "structure_is_by_analogy": true}, {"formula": "NdPt2", "space_group": "Fd-3m", "share_of_atoms": 0.25, "formation_energy_eV_per_atom": -1.138, "structure_is_from": "the Materials Project"}], "energy_above_that_mixture_meV_per_atom": 69}, "measured": ["Measured at an unlisted temperature: a = 4.059 Å (Moriarty et al., Acta Crystallographica 21, 840, 1966; COD 2310229). The relaxed volume is 8.8% larger.", "Measured: volume 16.72 Å³/atom (diffraction)."], "structure": {"cell": {"a": 4.175}, "sites": [["Nd", "1a", 0, 0, 0], ["Pt", "3c", 0, 0.5, 0.5]], "relaxed_in": "r²SCAN", "before_relaxation": {"source": "a measured one from the Crystallography Open Database", "space_group": "Pm-3m", "cell": {"a": 4.059}, "sites": [["Nd", "1a", 0, 0, 0], ["Pt", "3c", 0, 0.5, 0.5]]}}, "notes_on_the_results": {"notes": ["Its volume ends 9% larger than in the measured structure from which it began, which is beyond the usual error.", "The crystal lies 77 meV per atom above another structure of this formula, one built by analogy with a form of NdNi₃, in space group R-3m. That structure has a formation energy of −0.985 eV per atom and 18.9 Å³ per atom, and is listed with 12 atoms in its primitive cell. On its own mesh of k-points, that structure's gap is zero in r²SCAN.", "The relaxed crystal is itself among the listed phases, one from the Materials Project, and the Materials Project or the COD lists a sample in its space group.", "No lower state came from starting with parallel spins."]}, "run_times": {"relaxation_and_ground_state": ["The learned potential PET-OMat, first guess at the structure, which DFT may not use (4 atoms): 6 s on 4 vCPUs (AMD EPYC).", "Our DFT code, r²SCAN single point, 4 runs (4 atoms): from 4 s (500 k-points, light settings) to 9 s (500 k-points, spin-polarised, light settings) on 4 vCPUs (Intel Xeon), summing to 24 s.", "Our DFT code, r²SCAN relaxation (4 atoms, 500 k-points, 4 steps): 4 s on 4 vCPUs (AMD EPYC 9R45).", "Our DFT code, r²SCAN relaxation (4 atoms, 2,916 k-points, 7 steps): 9 s on 16 vCPUs (Intel Xeon).", "Our DFT code, r²SCAN single point with band energies (4 atoms, 686 k-points, bands at 118 k-points): 7 s on 4 vCPUs (Intel Xeon 6975P-C)."]}}